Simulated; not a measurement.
{"formula": "Zr3Ir2AuAl3", "space_group": "P-62m", "property": "plasma frequency and Fermi velocity", "method": {"name": "r²SCAN", "program": "The DFT code and BoltzTraP2 26.3.1", "known_error": "In our tests on 28 metals, its plasma frequencies missed the measured ones by 13% in the median and were mostly too high, most of all in the magnets Fe and FeSn, at 1.7 and 2.6 times the measured."}, "notes": ["BoltzTraP2 interpolated the bands from 294 irreducible k-points. The sums over the Fermi surface are at 300 K, without spin–orbit coupling. The plasma frequency is Drude's, unscreened. All electrons are taken to have one mean free path λ, which isn't calculated. Correlations that make electrons heavier are left out."], "caution": "Some of these results are doubtful; see the notes after them.", "structure": {"cell": {"a": 7.242, "c": 3.513}, "sites": [["Zr", "3f", 0.4041, 0, 0], ["Ir", "2d", "1/3", "2/3", 0.5], ["Au", "1a", 0, 0, 0], ["Al", "3g", 0.7304, 0, 0.5]], "relaxed_in": "r²SCAN", "starting_structure": "a calculated one from the Open Quantum Materials Database"}, "values": {"plasma_frequency_eV": 3.44, "rms_fermi_velocity_1e5_m_per_s": 4.77, "resistivity_times_mean_free_path_1e-16_ohm_m2": 25.0, "lowest_plasma_frequency_eV": 0.95, "highest_plasma_frequency_eV": 5.81, "resistivity_times_mean_free_path_along_best_axis_1e-16_ohm_m2": 9.16, "resistivity_times_mean_free_path_along_worst_axis_1e-16_ohm_m2": 186}, "ground_state": {"method": "r²SCAN", "program": "dft", "energy_above_hull_meV_per_atom": 54, "magnetic_order": "none"}, "notes_on_the_results": {"notes": ["The plasma frequency is 0.95 eV in the ab plane and 5.81 along c, with a root mean square of 3.44. On their own k-mesh, these sums have 0.35 states per eV and atom at the Fermi level.", "The resistivity times λ is 186 × 10⁻¹⁶ Ω m² in the ab plane and 9.16 along c, with a harmonic mean of 25.0.", "Its free electrons move almost only along one direction. Such a metal often opens a gap by a Peierls distortion, which needs a larger cell or less symmetry than the relaxation allows."]}, "run_times": {"this_property": ["r²SCAN single point with band energies, 2 runs (9 atoms, 396 k-points): 22 s (bands at 56 k-points) and 25 s (bands at 120 k-points) on 4 vCPUs (AMD EPYC).", "r²SCAN single point with band energies, 3 runs (9 atoms, 396 k-points): from 12 s (bands at 294 k-points) to 16 s (bands at 320 k-points) on 16 vCPUs (AMD EPYC), summing to 40 s.", "BoltzTraP2, band interpolation and Boltzmann transport, 3 runs (9 atoms, 5 bands): from 4 s (120 irreducible k-points) to 6 s (294 irreducible k-points) on 4 vCPUs (AMD EPYC), summing to 15 s.", "Together these used 15 vCPU-minutes."]}}